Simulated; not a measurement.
{"formula": "Bi2Te3", "space_group": "R-3m", "property": "a dopant's or impurity's charge states, levels and formation energy", "of": {"defect": "F on Te's site", "site": ["Te", "3a", 0, 0, 0]}, "series": ["Guests on Te's site in Bi2Te3 (R-3m)", "F on Te's site in different crystals"], "results": {"r²SCAN+rVV10": {"method": {"name": "r²SCAN+rVV10 supercell at one k-point, searched from several starting structures in PBEsol, corrected for its size, and set against HSE06's band edges, with the energies of the states that are stable or nearly so from a larger supercell of 95 atoms at four k-points", "program": "VASP 6.6.1 for the supercells and the alignment of the band edges, and our DFT code for the host's permittivities, gap in HSE06 and competing phases, with our own scripts for the search, the relaxations and the size correction", "known_error": "As it's run here, 16 levels of single donors were 0.12 eV from measured ones on average, or 39% of their mean depth. It gave no value for 4 more, which may be the harder ones. For impurities of all sorts it missed our pass mark in Ge, since it lacked over a fifth of the levels and it often mistook the change from one guest to another: 29 levels were 24% of the gap off on average, and mostly too high. The tests of the method as it's run here weren't blind: the calculation, and our rules for which values count, were refined after results on those cases had been seen, though nothing was fitted to them. With earlier builds and no larger supercell, a blind test missed our pass mark on 20 donors, whose depths were 0.15 eV from measured ones on average (75% of the mean depth). Formation energies were checked only for 8 interstitial 3d metals in Si, and were 0.43 eV (16%) from measured ones on average, and mostly too low.", "formation_energies": "They are VASP's, all raised by 0.05 eV, which is our DFT code's difference from it on single points at a charge of +1, each with its own elements. That is because VASP's PAW files here are lighter."}, "values": {"host_band_gap_in_HSE06_eV": 0.84, "stable_charges": [1, -1], "transition_levels": [{"charges": "+1/-1", "above_valence_band_eV": 0.69, "below_conduction_band_eV": 0.16}], "formation_energy_with_fermi_level_at_valence_band_top_eV": {"+1": 0.68, "0": 1.48, "-1": 2.05}, "formation_energy_with_fermi_level_in_mid_gap_eV": 1.1, "growth_for_these_energies": {"favours_the_defect": "most", "chemical_potentials_from_elements_at_0_K_eV": {"F": -3.57, "Te": -0.45}, "in_equilibrium_with": ["solid Bi₈Te₇ from the Materials Project", "solid BiF₃ from the Materials Project"]}, "capture_of_a_carrier": {"check_of_the_relaxation_energy": {"method": "r²SCAN+rVV10 in VASP, on its own structures, corrected for each cell's size", "in_the_first_supercell_at_one_k_point_eV": 0.33, "in_95_atoms_with_four_k_points_eV": 0.35}, "charge_before": -1, "captures": "hole", "zero_phonon_line_eV": 0.57, "relaxation_energy_eV": 0.33, "mean_phonon_energy_meV": null, "huang_rhys_factor": null, "classical_barrier_to_nonradiative_capture_eV": 0.05, "emission_peak_if_radiative_eV": null, "emission_width_at_300_K_eV": null}}, "bader_charges": {"method": "Bader's partition of r²SCAN+rVV10's density in our DFT code, on VASP's structures and spins, in units of e. They are usually much smaller than formal charges.", "by_the_cell's_charge": {"+1": {"guest": -0.81, "atom_that_it_replaces": -0.65, "nearest_neighbours": [{"element": "Bi", "count": 3, "mean_charge": 0.92, "in_the_perfect_crystal": 0.74}]}, "−1": {"guest": -0.82, "atom_that_it_replaces": -0.65, "nearest_neighbours": [{"element": "Bi", "count": 3, "mean_charge": 0.88, "in_the_perfect_crystal": 0.74}]}}}, "second_code": {"method": "Our DFT code repeated the stable states in r²SCAN+rVV10 as single points on VASP's structures and spins, with its own PAW files and its own energies of the elements. It then searched each for a lower electronic state, with the spin free and the atoms held. The structures, the band edges, any change in a larger supercell and any hydrogen-like estimate are taken from the first calculation, so those aren't checked.", "levels_above_valence_band": {"(+1/−1)": {"VASP_eV": 0.69, "dft_eV": 0.7, "difference_as_percent_of_the_gap": 0.9}}, "formation_energy_from_the_elements_in_mid_gap": {"VASP_eV": -2.07, "dft_eV": -2.02, "difference_as_percent": 2.7}, "search_by_charge": {"+1": "It found no state more than 0.05 eV lower.", "−1": "It found no state more than 0.05 eV lower."}}}, "HSE06": {"method": {"name": "HSE06 supercell at one k-point, with the atoms relaxed from where r²SCAN+rVV10 left them after a search in PBEsol, and corrected for its size, with r²SCAN+rVV10's changes of energy in a larger supercell of 95 atoms at four k-points", "program": "Our DFT code, after the semilocal runs in VASP 6.6.1, with our own scripts for the search, the relaxations and the size correction", "known_error": "As it's run here, 19 levels of single donors were 0.10 eV from measured ones on average, or 32% of their mean depth. It gave no value for 1 more, which may be the harder ones. For impurities of all sorts it missed our pass mark in Ge, since it lacked over a fifth of the levels and it often mistook the change from one guest to another: 30 levels were 24% of the gap off on average, and mostly too high. The tests of the method as it's run here weren't blind: the calculation, and our rules for which values count, were refined after results on those cases had been seen, though nothing was fitted to them. With an earlier build of VASP, no larger supercell and the atoms held, a blind test missed our pass mark on 20 donors, whose depths were 0.13 eV from measured ones on average (59% of the mean depth)."}, "values": {"host_band_gap_eV": 0.86, "stable_charges": [1, -1], "transition_levels": [{"charges": "+1/-1", "above_valence_band_eV": 0.75, "below_conduction_band_eV": 0.11}]}}, "DD-RSH-CAM": {"method": {"name": "DD-RSH-CAM supercell at one k-point, with the atoms relaxed from where r²SCAN+rVV10 left them after a search in PBEsol, and corrected for its size, with r²SCAN+rVV10's changes of energy in a larger supercell of 95 atoms at four k-points", "program": "Our DFT code, after the semilocal runs in VASP 6.6.1, with our own scripts for the search, the relaxations and the size correction", "known_error": "As it's run here, 20 levels of single donors were 0.15 eV from measured ones on average, or 50% of their mean depth, and mostly too deep. For impurities of all sorts it missed our pass mark in Ge, since it lacked over a fifth of the levels and it often mistook the change from one guest to another: 30 levels were 23% of the gap off on average, and mostly too high. The tests of the method as it's run here weren't blind: the calculation, and our rules for which values count, were refined after results on those cases had been seen, though nothing was fitted to them. With an earlier build of VASP, no larger supercell and the atoms held, a blind test missed our pass mark on 17 donors, whose depths were 0.19 eV from measured ones on average (79% of the mean depth)."}, "values": {"host_band_gap_eV": 0.7, "stable_charges": [1, -1], "further_charges_may_be_stable": true, "transition_levels": [{"charges": "+1/-1", "above_valence_band_eV": 0.6, "below_conduction_band_eV": 0.09}]}}}, "agreement": "The functionals r²SCAN+rVV10, HSE06 and DD-RSH-CAM agree that this defect can turn positive (a donor level) or negative (an acceptor level), and that it is stable at a charge of +1 and −1. A level counts here however deep it is, and needn't dope the crystal. Further charges may be stable in DD-RSH-CAM. The one level that can be compared is (+1/−1): r²SCAN+rVV10, HSE06 and DD-RSH-CAM put it 82%, 87% and 86% of the way up their gaps, and differ by 5% of the gap. These results aren't independent: the hybrids start from r²SCAN+rVV10's structures and spins, or from each other's, and try no other charge, and r²SCAN+rVV10 takes HSE06's band edges.", "formation_energy_from_the_elements_in_mid_gap": {"about": "The guest comes from its element at 0 K, and any atom that it replaces returns to its own, so no compound limits their chemical potentials. The Fermi level is in the middle of HSE06's gap, and each method has its own lowest charge there. The elements have r²SCAN's structures and magnetic orders in each method, but for weak moments and moves worth under 0.05 eV, and any change that r²SCAN found in a larger supercell is added in each. Unless it's noted otherwise, the r²SCAN and rev-vdW-DF2 values are VASP's, shifted by our DFT code's difference from it on single points in r²SCAN. The HSE06 value comes from the same code and supercells as its levels, with no dispersion forces. The rev-vdW-DF2 value comes from single points in VASP on r²SCAN's structures and spins, at each charge within 0.5 eV of the lowest in r²SCAN. HSE06's and rev-vdW-DF2's formation energies haven't been checked against measurements.", "r²SCAN+rVV10": {"program": "VASP, shifted towards our DFT code", "charge": 1, "energy_eV": -2.02}, "HSE06": {"program": "our DFT code", "charge": 1, "energy_eV": -1.99, "by_charge_with_fermi_level_at_valence_band_top_eV": {"+1": -2.42, "−1": -0.91}}, "rev-vdW-DF2": {"program": "VASP, shifted towards our DFT code", "charge": 1, "energy_eV": -1.96}, "agreement": {"on_the_sign": "they agree", "spread_eV": 0.06, "spread_as_percent_of_the_mean_size": 3}}, "explaining_quantities": {"about": "These are for the first supercell, and the charges that came out stable, except those whose energy is only an estimate. Each functional relaxes from the last one's structure, and stops once it's predicted to gain under 8 meV more (16 in r²SCAN, after its first step), so distances may be a few hundredths of an Å off its own minimum, or still the last one's. One k-point can split bonds that should be equal, by as much as 6% for a soft centre in a narrow gap, and so a splitting of that size doesn't show a real distortion. A guest's move off its site may be false too. Orbitals are Kohn–Sham ones at the supercell's one k-point, which misses the band edges, and count from that functional's own valence-band top with no correction for the cell's charge, so they aren't transition levels. The nearest atoms needn't all be bonded.", "host_band_edges_on_r²SCAN+rVV10's_structure_with_the_mean_potentials_aligned": {"r²SCAN+rVV10": {"valence_band_top_eV": 0.0, "conduction_band_bottom_eV": 0.66}, "HSE06": {"valence_band_top_eV": -0.18, "conduction_band_bottom_eV": 0.66}}, "host_static_permittivity_in_r²SCAN_principal_values": [23.5, 102.9, 102.9], "r²SCAN+rVV10": {"moments_and_shares": "within VASP's atomic spheres", "nearest_atoms_of_the_replaced_atom_Å": {"Bi": [3.25, 3.25, 3.27, 3.27, 3.28, 3.28]}, "by_charge": {"+1": {"nearest_atoms_Å": {"Bi": [2.5, 2.58, 2.6], "Te": [3.67, 3.71, 3.72]}, "guest_off_its_site_Å": 1.22, "largest_move_of_a_host_atom_Å": 0.16, "the_cell's_moment_μB": 0, "highest_filled_orbital": {"eV": -0.33, "percent_on_the_guest": 0}, "lowest_empty_orbital": {"eV": 0.91, "percent_on_the_guest": 1}}, "-1": {"nearest_atoms_Å": {"Bi": [2.53, 2.54, 2.57], "Te": [3.63, 3.65, 3.68]}, "guest_off_its_site_Å": 1.34, "largest_move_of_a_host_atom_Å": 0.56, "the_cell's_moment_μB": 0, "highest_filled_orbital": {"eV": 0.02, "percent_on_the_guest": 0}, "lowest_empty_orbital": {"eV": 1.08, "percent_on_the_guest": 1}}}}, "HSE06": {"moments_and_shares": "Hirshfeld's and Voronoi's, in our DFT code", "nearest_atoms_of_the_replaced_atom_Å": {"Bi": [3.25, 3.25, 3.27, 3.27, 3.27, 3.27]}, "by_charge": {"+1": {"nearest_atoms_Å": {"Bi": [2.5, 2.59, 2.61], "Te": [3.66, 3.69, 3.71]}, "guest_off_its_site_Å": 1.22, "largest_move_of_a_host_atom_Å": 0.18, "the_cell's_moment_μB": 0, "highest_filled_orbital": {"eV": -0.31, "percent_on_the_guest": 0}, "lowest_empty_orbital": {"eV": 1.31, "percent_on_the_guest": 4}}, "-1": {"nearest_atoms_Å": {"Bi": [2.53, 2.55, 2.58], "Te": [3.6, 3.62, 3.67]}, "guest_off_its_site_Å": 1.35, "largest_move_of_a_host_atom_Å": 0.57, "the_cell's_moment_μB": 0, "highest_filled_orbital": {"eV": 0.04, "percent_on_the_guest": 2}, "lowest_empty_orbital": {"eV": 1.41, "percent_on_the_guest": 2}}}}, "DD-RSH-CAM": {"moments_and_shares": "Hirshfeld's and Voronoi's, in our DFT code", "nearest_atoms_of_the_replaced_atom_Å": {"Bi": [3.25, 3.25, 3.27, 3.27, 3.28, 3.28]}, "by_charge": {"+1": {"nearest_atoms_Å": {"Bi": [2.5, 2.58, 2.6], "Te": [3.66, 3.7, 3.71]}, "guest_off_its_site_Å": 1.24, "largest_move_of_a_host_atom_Å": 0.19, "the_cell's_moment_μB": 0, "highest_filled_orbital": {"eV": -0.35, "percent_on_the_guest": 0}, "lowest_empty_orbital": {"eV": 1.1, "percent_on_the_guest": 4}}, "-1": {"nearest_atoms_Å": {"Bi": [2.53, 2.54, 2.57], "Te": [3.61, 3.62, 3.67]}, "guest_off_its_site_Å": 1.36, "largest_move_of_a_host_atom_Å": 0.56, "the_cell's_moment_μB": 0, "highest_filled_orbital": {"eV": 0.01, "percent_on_the_guest": 2}, "lowest_empty_orbital": {"eV": 1.21, "percent_on_the_guest": 2}}}}}, "structure": {"host": {"relaxed_in": "r²SCAN+rVV10", "relaxed_by": "our DFT code", "cell": {"a": 4.395, "c": 31.38}, "sites": [["Bi", "6c", 0, 0, 0.3984], ["Te", "3a", 0, 0, 0], ["Te", "6c", 0, 0, 0.2137]], "starting_structure": "a measured one from the Crystallography Open Database"}, "defect_in_r²SCAN+rVV10": {"supercell_vectors_Å": [[-10.987, 3.806, 0.0], [-2.197, 6.344, -10.46], [-2.197, -8.881, -10.46]], "the_16_nearest_atoms_from_the_guest_by_charge_Å": {"+1": [["Bi", -2.03, -1.18, 0.87], ["Bi", 0.05, 2.41, 0.92], ["Bi", 2.12, -1.21, 0.89], ["Te", -2.23, 1.26, 2.63], ["Te", 0.02, -2.6, 2.65], ["Te", 2.24, 1.25, 2.69], ["Bi", -2.15, 1.28, -3.42], ["Bi", 0.04, -2.57, -3.39], ["Bi", 2.28, 1.32, -3.35], ["Te", -4.28, 0.01, -1.24], ["Te", -2.11, 3.76, -1.22], ["Te", -2.11, -3.77, -1.24], ["Te", 2.21, 3.76, -1.2], ["Te", 2.2, -3.76, -1.24], ["Te", 4.4, 0.02, -1.21], ["Bi", -4.38, 2.55, 0.79]], "-1": [["Bi", -0.02, -2.39, -0.83], ["Bi", -2.08, 1.2, -0.82], ["Bi", 2.12, 1.22, -0.8], ["Te", 2.26, -1.25, -2.55], ["Te", -2.23, -1.25, -2.6], ["Te", 0.04, 2.63, -2.57], ["Bi", 1.73, -0.96, 3.3], ["Bi", 0.06, 2.06, 3.33], ["Bi", -2.14, -1.22, 3.44], ["Te", 2.12, -3.71, 1.31], ["Te", -2.12, 3.73, 1.36], ["Te", 4.29, -0.01, 1.37], ["Te", 2.15, 3.74, 1.37], ["Te", -4.34, 0.02, 1.29], ["Te", -2.19, -3.75, 1.29], ["Bi", -0.02, 5.07, -0.7]]}}}, "notes": {"on all the methods": ["Charges from +1 to −1 were calculated, in a supercell of 50 atoms whose images lie 11.6 Å apart. There, at one mean-value k-point, away from Γ, VASP relaxed 76 defect structures with PBEsol, and then, with r²SCAN+rVV10, the best at each charge that the defect held. A relaxation stops, often at its first step in the second functional, once it is predicted to gain under 4 meV more in the first or 8 meV in the second (16 after its first step), and that gain is counted. One that runs out of steps may have up to 50 meV left. The size correction (after Kumagai and Oba) uses a static permittivity of 23 to 103 by axis. Of the structures in PBEsol, 36 began from random distortions on the reported site, at charges of +1, 0 and −1, and one of these came to no usable end. Where PBEsol left other forms near the best there, the lowest few were relaxed in r²SCAN+rVV10 too. Last, two in PBEsol began from the best structure of a nearby charge. That stage found no clearly lower state that is counted. Each of two sites of Te had its own search through the charges. The numbers here are for the site Te1, on which the defect costs least in r²SCAN+rVV10, to within 0.05 eV, at a charge of −1.", "The levels on the other site are only for information, and are from r²SCAN+rVV10's energies in the first supercell, counted from HSE06's valence-band top. On Te2 it costs 0.01 eV less in mid-gap, and has (+1/−3) at 0.78 eV.", "Only the nearest neighbours are listed, so longer bonds may be left out.", "An element's sites are numbered in the order in which the structure lists them.", "Every value leaves out spin–orbit coupling, which in r²SCAN+rVV10 narrows the host's gap by 0.60 eV (88%).", "The host was relaxed with its symmetry kept. On a coarser k-mesh that both codes took, VASP's gap with the supercell's PAW files differs from our DFT code's in HSE06 by −0.060 eV (−7.1%), and in DD-RSH-CAM by −0.023 eV (−3.4%). The conduction-band bottom is set by our DFT code's gap, so depths below it from VASP's cells would change by as much against VASP's own.", "DD-RSH-CAM's share of exact exchange comes from the electronic permittivity in r²SCAN, and wasn't made self-consistent. Fitted to the screening in the random-phase approximation on r²SCAN's bands, its inverse range is 1.16 Å⁻¹.", "Spin–orbit coupling closes the host's gap in r²SCAN, or nearly does, and may invert its bands, so that gap's change may understate how far the edges move.", "The search can still miss a lower structure. In 91 settled defects of a random sample, twelve further random starting structures at each charge that they held lowered the least energy at some Fermi level by over 0.1 eV in 11, in r²SCAN's first supercell. The median of those falls was 0.4 eV (17% of the gap), and the largest 1.9 eV. Counting unstable charges too, 27 of 424 states fell by over 0.1 eV. This record's values include no such further random structures.", "To scale any error here, 0.1 eV is 12% of this crystal's gap in HSE06. The tests and other runs of ours that the methods' notes cite mostly used earlier builds of the programs."], "on r²SCAN+rVV10": ["Aligned by the mean electrostatic potential, HSE06's valence-band top lies 0.18 eV below r²SCAN+rVV10's, and its conduction-band bottom level with r²SCAN+rVV10's, whose gap is 0.66 eV with the supercell's settings. Unless it is said below, a deep level stays put while those edges move, so its depth changes by that edge's shift.", "With r²SCAN+rVV10, VASP also relaxed the states that are stable or nearly so in a larger supercell, of 95 atoms whose images lie 15.2 Å apart, and corrected them likewise. That changed their energies by −0.14 eV at +1, −0.20 eV at 0 and −0.16 eV at −1. In that cell they and the perfect crystal were last relaxed with four k-points in place of one, which by itself changed their energies by up to 0.17 eV. The results include those changes, while the structures and the relaxation that follows a capture are the first cell's. Any other charge takes the change of the nearest one that was repeated. Counting from the valence-band top, the first cell alone gave (+1/−1) at 0.70 eV. A still larger cell might move the formation energy by up to as much again, either way.", "The level (+1/−1) takes more than one electron at once (negative U), and there the charge 0 lies 0.11 eV higher.", "At a charge of +1, it has 3 Bi at 2.50 to 2.60 Å, where Te had 6 Bi at 3.26 Å (of which 3 Bi are now 4.24 to 4.26 Å away), and lies 1.2 Å off the site. At a charge of −1, it has 3 Bi at 2.53 to 2.57 Å, where Te had 6 Bi at 3.26 Å (of which 3 Bi are now 3.84 to 4.23 Å away), and lies 1.3 Å off the site.", "At a charge of −1 the defect can capture a hole from the valence-band top, which frees 0.57 eV. The atoms then move, by 8.0 amu^½ Å in mass-weighted distance, and give 0.33 eV to phonons, so the emission peaks at 0.25 eV. Of that relaxation, 0.02 eV is the correction for the cell's size, mostly for the ions' polarisation beyond it. The motion and its forces are only those within the cell. The two states' parabolas cross 0.05 eV up, which is the classical barrier to capture without light. Any error in HSE06's gap passes into these energies. This capture is at the level (0/−1), 0.57 eV above the valence-band top and 0.27 eV below the conduction-band bottom. That isn't among the levels above, since the state at a charge of 0 misses being stable by 0.11 eV where it comes nearest. In that state, with one unpaired electron and 77% of the atoms' spin on three Bi and three Te, it has 3 Bi at 2.49 to 2.57 Å, where Te had 6 Bi at 3.26 Å (of which 3 Bi are now 4.10 to 4.18 Å away), and lies 1.3 Å off the site. With the atoms held, the captured hole's level lies near its band as the supercell's own run has that, which needn't be at the edge from which these energies count. So it may be mixed with that band's states, which would weaken the forces, and the phonons' energy, the Huang–Rhys factor and any emission's width aren't settled. By these energies so much of what the capture frees goes to phonons that it would hardly give light, so its peak is only for information. In our tests of an earlier version of this method in GaN, emission peaks were 0.15 to 0.9 eV too low, or 4 to 26% of its gap.", "F₂ is taken as no richer than at 1000 K and 1 bar, and all else is at 0 K.", "The chemical potentials rest on energies at 0 K in r²SCAN+rVV10, by our DFT code, of the elements, the host and any competing phases, each relaxed within its symmetry and searched for lower magnetic states in small cells. Those phases were picked from lists of known and predicted crystals by earlier calculations and learned potentials' estimates, so one may have been missed. Unmeasured cells that seem to be only the host with a little of the guest weren't counted.", "The potentials depend on a compound of which our lists have no measured structure. If it isn't really so stable, the defect would usually cost less."], "on HSE06": ["Our DFT code then relaxed the perfect cell and three of the defect's structures in HSE06, on the same lattice but without dispersion forces. The perfect cell's atoms moved by up to 0.03 Å, which gained 0.03 eV, and the defect's structures were given the same moves beforehand. The valence-band top and the gap of 0.86 eV are HSE06's by our DFT code for the crystal's own cell, whose atoms were relaxed likewise, but on a k-mesh and with its symmetry kept. That widened the gap by 0.02 eV.", "At each structure's end our DFT code searched for a lower electronic state, with the net spin free. The atoms were held in that search, so it can miss a state that is lower only once they have moved. For the states that count it found none more than 0.03 eV lower.", "With r²SCAN+rVV10, VASP also relaxed the states that are stable or nearly so in a larger supercell, of 95 atoms whose images lie 15.2 Å apart, and corrected them likewise. That changed their energies by −0.14 eV at +1, −0.20 eV at 0 and −0.16 eV at −1. In that cell they and the perfect crystal were last relaxed with four k-points in place of one, which by itself changed their energies by up to 0.17 eV. HSE06 wasn't run in that cell, and its energies at those charges are given the same changes. Any other charge takes the change of the nearest one that was repeated.", "As the Fermi level rises through the gap, the defect's charge goes from +1 to −1. (+1/−1) lies 0.75 eV above the valence-band top and 0.11 eV below the conduction-band bottom. It takes more than one electron at once (negative U), and there the charge 0 lies 0.11 eV higher by a hydrogen-like estimate.", "Counting from the valence-band top, the study from r²SCAN+rVV10's energies, in HSE06's gap of 0.84 eV on r²SCAN's structure, has (+1/−1) at 0.69 eV.", "At a charge of +1, it has 3 Bi at 2.50 to 2.61 Å, where Te had 6 Bi at 3.25 Å (of which 3 Bi are now 4.25 to 4.28 Å away), and lies 1.2 Å off the site. At a charge of −1, it has 3 Bi at 2.53 to 2.58 Å, where Te had 6 Bi at 3.25 Å (of which 3 Bi are now 3.85 to 4.26 Å away), and lies 1.3 Å off the site.", "The defect's own relaxation in HSE06 gained 0.02 eV at +1, 0.01 eV at 0 and 0.02 eV at −1.", "The level (+1/−1) lies so near the conduction-band bottom that the charge −1 may not be stable."], "on DD-RSH-CAM": ["Our DFT code then relaxed the perfect cell and three of the defect's structures in DD-RSH-CAM, on the same lattice but without dispersion forces. The perfect cell's atoms hardly moved. The valence-band top and the gap of 0.70 eV are DD-RSH-CAM's by our DFT code for the crystal's own cell, whose atoms were relaxed likewise, but on a k-mesh and with its symmetry kept. That hardly changed the gap. DD-RSH-CAM's share of exact exchange falls from 100% at short range to 4% at long range, which is the inverse of the crystal's electronic permittivity, and is half way between at 0.4 Å.", "At each structure's end our DFT code searched for a lower electronic state, with the net spin free. The atoms were held in that search, so it can miss a state that is lower only once they have moved. For the states that count it found none more than 0.03 eV lower.", "With r²SCAN+rVV10, VASP also relaxed the states that are stable or nearly so in a larger supercell, of 95 atoms whose images lie 15.2 Å apart, and corrected them likewise. That changed their energies by −0.14 eV at +1, −0.20 eV at 0 and −0.16 eV at −1. In that cell they and the perfect crystal were last relaxed with four k-points in place of one, which by itself changed their energies by up to 0.17 eV. DD-RSH-CAM wasn't run in that cell, and its energies at those charges are given the same changes. Any other charge takes the change of the nearest one that was repeated.", "As the Fermi level rises through the gap, the defect's charge goes from +1 to −1. (+1/−1) lies 0.60 eV above the valence-band top and 0.09 eV below the conduction-band bottom. It takes more than one electron at once, but there the charge 0 lies 0.09 eV higher by a hydrogen-like estimate, so near that a negative U isn't shown.", "Counting from the valence-band top, the study from r²SCAN+rVV10's energies, in HSE06's gap of 0.8 eV, has (+1/−1) at 0.69 eV. That puts (+1/−1) 0.16 eV below HSE06's conduction-band bottom.", "At a charge of +1, it has 3 Bi at 2.50 to 2.60 Å, where Te had 6 Bi at 3.26 Å (of which 3 Bi are now 4.27 to 4.31 Å away), and lies 1.2 Å off the site. At a charge of −1, it has 3 Bi at 2.53 to 2.57 Å, where Te had 6 Bi at 3.26 Å (of which 3 Bi are now 3.88 to 4.28 Å away), and lies 1.4 Å off the site.", "The defect's own relaxation in DD-RSH-CAM gained 0.01 eV at +1, 0.01 eV at 0 and 0.01 eV at −1.", "The level (+1/−1) lies so near the conduction-band bottom that the charge −1 may not be stable."]}, "run_times": ["HSE06 single point, with a search for lower states, in our DFT code (50 atoms): 1,165 s on 8 vCPUs (Intel Xeon).", "HSE06 relaxation, with a search for lower states, in our DFT code, 4 runs (50 atoms): 979 to 3,405 s each on 8 vCPUs (Intel Xeon).", "HSE06 band edges of the host in our DFT code, 2 runs (5 atoms): 16 to 47 s each on 16 vCPUs (AMD EPYC, Intel Xeon).", "HSE06 relaxation of the host's own cell in our DFT code (5 atoms): 56 s on 8 vCPUs (Intel Xeon).", "DD-RSH-CAM single point, with a search for lower states, in our DFT code (50 atoms): 1,405 s on 8 vCPUs (Intel Xeon).", "DD-RSH-CAM relaxation, with a search for lower states, in our DFT code, 4 runs (50 atoms): 693 to 3,778 s each on 8 vCPUs (Intel Xeon).", "DD-RSH-CAM band edges of the host in our DFT code (5 atoms): 47 s on 16 vCPUs (Intel Xeon).", "DD-RSH-CAM relaxation of the host's own cell in our DFT code (5 atoms): 15 s on 8 vCPUs (AMD EPYC).", "HSE06 single point of a reference in our DFT code, 2 runs (2 to 3 atoms): 5 to 43 s each on 8 vCPUs (AMD EPYC).", "r²SCAN+rVV10 single point, with a search for lower states, in our DFT code, 3 runs (50 atoms): 124 to 177 s each on 8 vCPUs (AMD EPYC, Intel Xeon).", "r²SCAN+rVV10 single point of a reference in our DFT code, 2 runs (2 to 3 atoms): 4 to 8 s each on 8 vCPUs (AMD EPYC)."]}